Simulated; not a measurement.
{"formula": "Na3Mn2ThSe6", "space_group": "C2/m", "property": "band gap", "method": {"name": "HSE06, without phonons or spin–orbit coupling", "program": "dft", "known_error": "In our tests HSE06 and r²SCAN disagreed on which magnets are half-metals, as on Co₂MnSi and Co₂FeSi, and we have no test of one spin's gap against measurement."}, "notes": ["HSE06 exaggerates a metal's splitting of the spins, and can make a half-metal of one that really has no such gap, or no moments.", "The calculation keeps the crystal's symmetry, so it could miss a gap that needs orbitals or charges to order, or atoms to pair.", "The remaining notes are on the crystal's structure and ground state.", "Without a U, r²SCAN can turn an insulating sulfide or selenide with moments into a metal, as r²SCAN did GaV₄S₈ in our tests, though most such metals had no gap in HSE06 either.", "r²SCAN can give a metal moments that are too large, or that the real one lacks, and can choose the wrong order."], "caution": "The crystal's structure or ground state is in some doubt; see the notes after the results.", "structure": {"cell": {"a": 6.849, "b": 12, "c": 7.359, "beta": 108.03}, "sites": [["Na", "2a", 0, 0, 0], ["Na", "4g", 0, 0.3362, 0], ["Mn", "4h", 0, 0.1664, 0.5], ["Th", "2d", 0, 0.5, 0.5], ["Se", "4i", 0.2219, 0, 0.7243], ["Se", "8j", 0.245, 0.1768, 0.2796]], "relaxed_in": "r²SCAN", "starting_structure": "a calculated one from the Alexandria database"}, "values": {"band_gap_eV": 0.0, "gap_of_one_spin_eV": 2.87}, "ground_state": {"method": "r²SCAN", "program": "dft", "energy_above_hull_meV_per_atom": 39, "band_gap_eV": 0.0, "band_gap_with_spin_orbit_eV": 0.0, "magnetic_order": "ferromagnetic", "kind_of_order_is_decided_in_this_method": false}, "notes_on_the_results": {"notes": ["It is a half-metal in HSE06: the minority spin has a gap of 2.87 eV, with the Fermi level about 0.6 eV above the gap's lower edge.", "In r²SCAN it is a half-metal too.", "The remaining notes are on the crystal's structure and ground state.", "The magnetic order is undecided, since the lowest states are too close to rank with confidence.", "The ground state's Fermi level lies about 0.3 eV below a gap of about 1.2 eV, with 1 hole between them for every 12 atoms."]}, "run_times": {"this_property": ["HSE06 single point with band energies (12 atoms, 4×4×4 k-mesh, bands at 8 k-points, spin-polarised): 79 s on 16 vCPUs (AMD EPYC).", "HSE06 single point with band energies (12 atoms, 4×4×4 k-mesh, bands at 8 k-points, spin-polarised): 95 s on 32 vCPUs (Intel Xeon).", "PBEsol+U single point, 2 runs (12 atoms, 12 k-points, spin-polarised): 10 to 11 s each on 4 vCPUs (Intel Xeon).", "PBEsol+U search for the lowest filling of the orbitals (12 atoms, 12 k-points, spin-polarised, light settings): 13 s on 4 vCPUs (Intel Xeon).", "Together these used 74 vCPU-minutes."]}}